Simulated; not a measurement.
{"material": "amorphous SiO₂/largely crystalline HfO₂ with an oxide layer of 75% Lu and 25% Ca", "family": "dipole layers between amorphous silica and largely crystalline hafnia", "design": {"dopant": "Ca", "codopant": "Lu", "share": 75}, "added_cations_1e14_per_cm2": {"Ca": 1.81, "Lu": 5.44}, "method": "Learned potentials made this structure. NEP89 quenched the two films, and PET-MAD relaxed them, and then, with every mass set to 25 u, melted the middle of the stack at 5000 K, held it at 3200 K for 4.5 ps, cooled it to 1400 K in 9 ps and then to 100 K, and relaxed it. r²SCAN at 500 eV (PAW, Γ point, dipole correction) then relaxed it for up to 12 steps, towards 0.12 eV/Å. Atoms tagged 0 stayed where the potentials put them, and those tagged 2 moved as one body. The undoped stacks' and crystalline oxides' values were calculated beforehand in the DFT code, with the same PAW files. A threshold shift is the vacuum step of a blank, which is the same stack with a layer of HfO₂, less this stack's.", "check_against_measurements": "This method missed its check: for six elements, differences between mean shifts were 0.32 V off, where 0.25 was allowed and predicting no change gives 0.44. That supports a large change's direction, and not its size. The other quantities are unchecked. No measured shift was compared for Ca. No measured shift was compared for Lu.", "limits": "There is no silicon channel, gate metal or fixed charge, and the layer was put at the interface by hand. The potentials have no explicit long-range electrostatics. PET-MAD's energies favour large dipoles more than r²SCAN's do, so it probably exaggerates differences between layers. The slab's free faces can set its gap. The melt's height is fixed by an assumed volume for each oxide, which the added thickness mostly repeats.", "note": "This is one small glass. Its step scatters from glass to glass by 0.6 to 1.2 V, depending on the layer, so only the mean of many is a prediction. A state's shares are as the DFT code divides it among the atoms, and another division would give other shares.", "zero_of_the_shifts": "The blank only adds HfO₂ to HfO₂, which should shift nothing, yet its vacuum step lies 0.26 ± 0.05 V from that of the stack with no layer, for an unknown cause. So the zero of these shifts is unsure by about that much, and those from the blank were mostly more negative than the measured ones.", "threshold_shift_of_all_cells_V": {"mean": -0.442, "standard_error": 0.078, "cells": 128, "mean_from_the_stack_with_no_layer": -0.178}, "r2SCAN": {"vacuum_step_hafnia_less_silica_eV": 0.462, "slab_gap_eV": 3.219, "highest_filled_state_shares": {"O": 0.95, "Si": 0.0, "Hf": 0.05, "Lu": 0.0, "Ca": 0.0}, "lowest_empty_state_shares": {"O": 0.54, "Si": 0.45, "Hf": 0.0, "Lu": 0.01, "Ca": 0.01}, "threshold_shift_V": -1.827, "largest_force_left_eV_per_angstrom": 0.027, "dopants": {"Ca": {"effective_coordination_number": 5.05, "oxygen_bond_angstrom": 2.35, "share_of_its_oxygens_on_Si": 0.67, "share_of_its_oxygens_on_Hf": 0.42}, "Lu": {"effective_coordination_number": 5.92, "oxygen_bond_angstrom": 2.233, "share_of_its_oxygens_on_Si": 0.69, "share_of_its_oxygens_on_Hf": 0.45}}, "Si_O_Si_bridges": 39, "oxygens_on_one_Si": 18, "O_O_bonds": 0}, "structure_from_the_learned_potentials": {"cell_angstrom": [10.5, 10.5, 29.0], "elements": "O O O O O Si Si O Si Si Si Si O O O O O O Si O O O Si O Si Si O Si Si O O O O O O Si O O O O Si O O O O Si Si Si O O O Si Si Si O O O O O O O Si O O O Si O O Si Si O O Hf O O O Hf Hf O O O O Hf O O Hf O O Hf O Hf O O O Hf O O O O O Hf Hf O O O O O O O Hf O O O O O O O Hf Hf Hf Hf O O O O O Hf O O Hf Hf O O Hf Hf O O Hf Hf O Hf Hf O O Lu O O O O Lu O Ca O Lu Lu Lu O O Ca O O O Lu", "tags": "0001110111010010110000111011001110100011000101001010110000100111100011111221121121211121112222111222211222222112111211222111222222121121121112211111111111111111111", "positions_angstrom": [[0.65, 7.372, 8.645], [7.923, 1.244, 8.874], [8.606, 9.774, 5.861], [0.314, 3.7, 12.258], [1.175, 1.332, 11.347], [7.934, 6.055, 9.934], [7.054, 9.508, 6.304], [6.731, 6.171, 10.998], [7.854, 3.035, 9.298], [5.56, 5.47, 11.927], [3.577, 5.791, 7.236], [2.37, 3.928, 14.547], [9.646, 9.429, 8.169], [1.666, 3.479, 5.309], [0.162, 9.359, 10.481], [0.365, 2.667, 7.407], [1.665, 5.398, 10.993], [3.291, 7.442, 10.641], [6.63, 6.561, 7.039], [2.725, 1.775, 6.93], [2.504, 6.864, 6.637], [7.392, 6.573, 8.484], [1.528, 8.943, 14.285], [2.698, 9.858, 10.781], [8.012, 3.325, 15.081], [6.426, 0.661, 8.611], [5.73, 0.466, 10.043], [8.185, 0.94, 13.467], [10.016, 9.482, 6.6], [9.395, 3.806, 5.536], [9.495, 0.191, 12.898], [9.025, 7.379, 10.195], [6.542, 2.91, 10.254], [0.58, 0.2, 6.418], [5.905, 4.165, 12.759], [1.262, 1.297, 7.42], [8.175, 3.65, 7.849], [7.003, 2.709, 5.61], [8.489, 4.501, 10.008], [4.263, 5.07, 10.903], [0.353, 3.848, 6.26], [1.536, 0.612, 8.849], [5.041, 6.431, 7.328], [5.831, 1.385, 17.848], [3.737, 4.37, 6.49], [3.029, 8.6, 11.743], [5.783, 1.675, 5.919], [3.136, 2.977, 5.925], [5.64, 0.11, 13.994], [4.432, 2.27, 5.192], [1.659, 0.063, 14.091], [7.929, 3.869, 6.263], [3.012, 5.912, 10.259], [1.338, 0.098, 10.371], [6.676, 9.743, 7.876], [6.801, 7.912, 6.134], [5.627, 1.62, 7.554], [6.175, 0.134, 5.477], [4.152, 9.084, 12.746], [0.434, 5.36, 6.877], [0.163, 8.031, 6.184], [10.051, 8.352, 9.315], [4.535, 1.856, 11.803], [5.173, 6.527, 13.112], [2.576, 8.554, 15.457], [0.928, 6.899, 7.09], [2.892, 5.455, 8.667], [7.207, 5.324, 6.152], [5.987, 1.634, 11.189], [0.762, 5.22, 12.448], [10.148, 6.344, 12.703], [1.718, 8.3, 12.733], [8.604, 6.846, 15.059], [1.56, 0.088, 21.795], [10.304, 8.193, 23.805], [9.979, 9.015, 18.732], [6.612, 7.905, 17.527], [3.307, 1.504, 22.278], [6.846, 9.341, 19.11], [8.627, 0.811, 18.003], [6.808, 0.134, 23.75], [4.086, 9.567, 18.512], [10.305, 6.753, 22.282], [1.169, 5.806, 18.066], [6.583, 4.127, 19.19], [8.267, 5.292, 19.78], [5.055, 7.867, 21.991], [6.459, 2.826, 15.269], [1.559, 1.295, 19.314], [8.573, 8.253, 16.552], [5.056, 9.341, 23.38], [8.567, 5.339, 21.796], [3.306, 0.135, 23.751], [8.553, 7.865, 21.994], [7.582, 2.52, 18.428], [3.429, 1.263, 20.089], [7.948, 4.882, 14.687], [6.802, 8.193, 23.808], [5.056, 2.619, 21.988], [6.808, 5.384, 23.75], [5.056, 4.09, 23.379], [1.952, 5.012, 19.692], [7.928, 8.068, 13.497], [10.309, 5.384, 23.755], [3.306, 5.386, 23.753], [3.307, 8.195, 23.806], [8.567, 0.087, 21.796], [1.558, 5.338, 21.796], [10.308, 0.133, 23.753], [10.04, 7.125, 18.051], [10.269, 1.089, 20.172], [8.556, 2.616, 21.993], [3.257, 6.519, 20.188], [10.096, 6.377, 20.023], [1.928, 5.218, 13.605], [1.556, 7.866, 21.995], [7.907, 0.385, 14.987], [3.227, 9.914, 16.802], [3.305, 6.755, 22.28], [6.804, 6.754, 22.282], [1.556, 9.34, 23.381], [3.679, 4.339, 15.334], [6.727, 6.541, 20.284], [1.043, 3.323, 15.313], [5.061, 0.092, 21.795], [10.308, 2.943, 23.803], [8.557, 9.339, 23.38], [6.804, 2.945, 23.804], [1.559, 2.616, 21.991], [1.559, 4.089, 23.38], [8.692, 10.238, 19.656], [3.308, 2.944, 23.805], [1.588, 0.282, 17.579], [5.007, 5.535, 19.585], [6.805, 1.506, 22.28], [1.277, 3.139, 18.773], [9.158, 3.712, 18.931], [8.56, 4.09, 23.38], [5.235, 0.296, 19.525], [7.036, 1.352, 20.124], [6.004, 0.795, 15.824], [10.308, 1.503, 22.279], [5.057, 5.34, 21.794], [3.634, 4.142, 19.323], [5.584, 4.953, 14.723], [9.979, 5.99, 16.256], [5.63, 9.284, 16.286], [8.681, 3.065, 16.524], [5.217, 6.641, 17.967], [5.852, 8.418, 14.058], [2.617, 2.659, 13.493], [2.712, 3.118, 11.312], [6.578, 6.875, 15.556], [0.109, 4.052, 17.104], [3.739, 0.74, 13.494], [9.724, 8.444, 12.5], [10.49, 8.534, 14.599], [8.784, 2.459, 13.894], [9.712, 10.161, 16.417], [8.154, 6.482, 18.184], [3.931, 0.915, 15.746], [7.171, 1.202, 12.219], [0.472, 1.914, 13.35]]}, "structure_after_r2SCAN": {"cell_angstrom": [10.5, 10.5, 29.0], "elements": "O O O O O Si Si O Si Si Si Si O O O O O O Si O O O Si O Si Si O Si Si O O O O O O Si O O O O Si O O O O Si Si Si O O O Si Si Si O O O O O O O Si O O O Si O O Si Si O O Hf O O O Hf Hf O O O O Hf O O Hf O O Hf O Hf O O O Hf O O O O O Hf Hf O O O O O O O Hf O O O O O O O Hf Hf Hf Hf O O O O O Hf O O Hf Hf O O Hf Hf O O Hf Hf O Hf Hf O O Lu O O O O Lu O Ca O Lu Lu Lu O O Ca O O O Lu", "tags": "0001110111010010110000111011001110100011000101001010110000100111100011111221121121211121112222111222211222222112111211222111222222121121121112211111111111111111111", "positions_angstrom": [[0.65, 7.372, 8.645], [7.923, 1.244, 8.874], [8.606, 9.774, 5.861], [0.344, 3.629, 12.218], [1.111, 1.311, 11.294], [7.911, 6.024, 9.936], [7.054, 9.508, 6.304], [6.675, 6.121, 10.957], [7.834, 3.021, 9.292], [5.529, 5.388, 11.904], [3.577, 5.791, 7.236], [2.401, 3.771, 14.497], [9.646, 9.429, 8.169], [1.666, 3.479, 5.309], [0.176, 9.324, 10.456], [0.365, 2.667, 7.407], [1.621, 5.448, 11.009], [3.319, 7.434, 10.53], [6.63, 6.561, 7.039], [2.725, 1.775, 6.93], [2.504, 6.864, 6.637], [7.392, 6.573, 8.484], [1.572, 8.808, 14.179], [2.694, 9.85, 10.787], [8.027, 3.146, 15.012], [6.426, 0.661, 8.611], [5.723, 0.437, 10.023], [8.15, 0.804, 13.378], [10.016, 9.482, 6.6], [9.395, 3.806, 5.536], [9.458, 0.067, 12.775], [9.027, 7.344, 10.19], [6.472, 2.903, 10.167], [0.58, 0.2, 6.418], [5.909, 4.073, 12.7], [1.262, 1.297, 7.42], [8.175, 3.65, 7.849], [7.003, 2.709, 5.61], [8.471, 4.473, 10.013], [4.215, 5.019, 10.896], [0.353, 3.848, 6.26], [1.536, 0.612, 8.849], [5.041, 6.431, 7.328], [5.926, 1.122, 17.744], [3.737, 4.37, 6.49], [3.042, 8.54, 11.678], [5.783, 1.675, 5.919], [3.136, 2.977, 5.925], [5.765, 0.014, 13.835], [4.432, 2.27, 5.192], [1.697, -0.078, 13.951], [7.929, 3.869, 6.263], [2.986, 5.892, 10.261], [1.329, 0.069, 10.359], [6.676, 9.743, 7.876], [6.801, 7.912, 6.134], [5.627, 1.62, 7.554], [6.175, 0.134, 5.477], [4.169, 8.986, 12.688], [0.434, 5.36, 6.877], [0.163, 8.031, 6.184], [10.038, 8.336, 9.309], [4.507, 1.821, 11.74], [5.128, 6.423, 13.088], [2.615, 8.365, 15.328], [0.928, 6.899, 7.09], [2.892, 5.455, 8.667], [7.207, 5.324, 6.152], [5.966, 1.634, 11.148], [0.758, 5.147, 12.479], [10.108, 6.22, 12.84], [1.735, 8.152, 12.627], [8.725, 6.614, 14.885], [1.685, -0.266, 21.656], [10.429, 7.839, 23.666], [10.085, 8.751, 18.566], [6.733, 7.628, 17.372], [3.432, 1.15, 22.14], [6.966, 9.053, 18.947], [8.732, 0.551, 17.88], [6.934, -0.22, 23.611], [4.216, 9.258, 18.379], [10.43, 6.399, 22.143], [1.278, 5.53, 17.924], [6.694, 3.843, 19.083], [8.379, 5.022, 19.646], [5.181, 7.513, 21.853], [6.473, 2.66, 15.195], [1.676, 1.014, 19.203], [8.657, 8.002, 16.402], [5.182, 8.986, 23.241], [8.692, 4.985, 21.657], [3.431, -0.219, 23.613], [8.678, 7.511, 21.855], [7.684, 2.243, 18.341], [3.548, 0.945, 19.953], [7.981, 4.692, 14.608], [6.928, 7.839, 23.669], [5.181, 2.265, 21.849], [6.933, 5.03, 23.612], [5.182, 3.736, 23.24], [2.076, 4.716, 19.543], [7.955, 7.933, 13.371], [10.434, 5.03, 23.616], [3.432, 5.031, 23.614], [3.432, 7.841, 23.667], [8.693, -0.267, 21.657], [1.684, 4.983, 21.657], [10.434, -0.221, 23.614], [10.152, 6.863, 17.912], [10.385, 0.773, 20.034], [8.682, 2.262, 21.854], [3.382, 6.214, 20.039], [10.206, 6.091, 19.874], [1.961, 5.091, 13.591], [1.681, 7.512, 21.856], [7.972, 0.228, 14.914], [3.349, 9.658, 16.691], [3.43, 6.401, 22.142], [6.929, 6.4, 22.143], [1.682, 8.986, 23.242], [3.71, 4.154, 15.292], [6.836, 6.25, 20.139], [1.062, 3.128, 15.218], [5.186, -0.262, 21.656], [10.434, 2.589, 23.664], [8.682, 8.985, 23.242], [6.93, 2.59, 23.666], [1.684, 2.262, 21.853], [1.684, 3.735, 23.242], [8.799, 9.951, 19.521], [3.434, 2.59, 23.666], [1.719, 0.017, 17.468], [5.123, 5.242, 19.427], [6.931, 1.152, 22.141], [1.376, 2.854, 18.652], [9.263, 3.423, 18.826], [8.685, 3.735, 23.241], [5.347, -0.02, 19.41], [7.161, 1.03, 19.997], [6.074, 0.6, 15.744], [10.433, 1.149, 22.14], [5.183, 4.986, 21.655], [3.754, 3.851, 19.144], [5.617, 4.826, 14.713], [10.07, 5.755, 16.11], [5.7, 9.075, 16.135], [8.719, 2.854, 16.432], [5.372, 6.299, 17.765], [5.921, 8.288, 13.968], [2.63, 2.526, 13.422], [2.661, 3.08, 11.288], [6.67, 6.702, 15.406], [0.163, 3.805, 17.037], [3.799, 0.625, 13.416], [9.732, 8.383, 12.447], [10.534, 8.431, 14.506], [8.796, 2.304, 13.814], [9.787, 9.912, 16.313], [8.267, 6.215, 18.041], [4.013, 0.684, 15.633], [7.205, 1.213, 12.103], [0.462, 1.802, 13.315]]}, "run_times": ["melt and quench of 2 cells with the learned potential PET-MAD, 64 runs (163 atoms): 2,431 to 6,362 s each on 4 vCPUs (AMD EPYC, Intel Xeon).", "r²SCAN relaxation, 128 runs (163 atoms): 152 to 1,458 s each on 16 vCPUs (AMD EPYC, Intel Xeon).", "HSE06 single point, 4 runs (163 atoms): 861 to 1,273 s each on 16 vCPUs (AMD EPYC, Intel Xeon)."]}